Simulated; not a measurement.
{"formula": "TiVSb", "space_group": "I4/mmm", "property": "relaxed structure and formation energy", "method": {"name": "r²SCAN", "program": "dft", "known_error": "On magnetic metals in our tests, it missed measured formation enthalpies by 0.08 eV per atom and volumes by 2% on average. Its competing phases and elements may have used any of our builds. Put on one zero, their energies agreed within 0.13 meV per atom in nine of ten, but about one magnetic run in fifty ended in another state."}, "notes": ["A learned potential took the relaxation's first steps, and DFT finished it. No distortion of lower symmetry was looked for, except any that an order of spins or orbitals brings, so the crystal may be unstable against one.", "The values with spin–orbit coupling rest on a further run, with no atom moved and the spins started along c. All the others leave it out.", "The hull is built from a list of measured and predicted phases of these elements, in the same method. Most of those were relaxed by a learned potential and then loosely by DFT, which in a few left the potential's cell as it was.", "In our tests the cohesive energies of 22 transition metals missed by 0.4 eV per atom on average, and a compound carries its elements' errors in proportion.", "The states at the Fermi level are averaged over about 0.1 eV.", "The formation energy is relative to ω-Ti (lower in r²SCAN than its usual form), bcc V and rhombohedral Sb."], "caution": "Some of these results are doubtful; see the notes after them.", "structure": {"cell": {"a": 3.942, "c": 13.819}, "sites": [["Ti", "4e", 0, 0, 0.1572], ["V", "4c", 0, 0.5, 0], ["Sb", "4e", 0, 0, 0.3596]], "relaxed_in": "r²SCAN", "before_relaxation": {"source": "a calculated one from the Alexandria database", "space_group": "I4/mmm", "cell": {"a": 3.955, "c": 13.773}, "sites": [["Ti", "4e", 0, 0, 0.154], ["V", "4c", 0, 0.5, 0], ["Sb", "4e", 0, 0, 0.359]]}}, "values": {"formation_energy_eV_per_atom": -0.422, "energy_above_hull_meV_per_atom": 15, "cohesive_energy_eV_per_atom": 4.39, "band_gap_eV": 0.0, "states_at_fermi_level_per_eV_per_atom": 0.62, "unenhanced_sommerfeld_coefficient_mJ_per_K2_per_mol_of_atoms": 1.46, "density_g_per_cm3": 6.82, "volume_Å3_per_atom": 17.9, "magnetic_order": "antiferromagnetic", "kind_of_order_is_decided_in_this_method": true, "net_moment_μB_per_formula_unit": 0.0, "formation_energy_with_spin_orbit_eV_per_atom": -0.421, "band_gap_with_spin_orbit_eV": 0.0, "states_at_fermi_level_with_spin_orbit_per_eV_per_atom": 0.63, "dimensions_of_bonding": 3, "is_polar": false, "nearest_neighbours_Å": {"V–Sb": 2.77, "Ti–Sb": 2.8}, "neighbours": {"Ti": "5 Sb at 2.80 Å and 4 V at 2.93 Å", "V": "4 Sb at 2.77 Å, 4 V at 2.79 Å and 4 Ti at 2.93 Å [cuboctahedron]", "Sb": "4 V at 2.77 Å and 5 Ti at 2.80 Å"}, "shortest_distances_of_other_pairs_Å": {"Ti–Ti": 3.79, "Sb–Sb": 3.88}, "lowest_mixture_of_other_formulas": [{"formula": "V3Sb", "space_group": "Pm-3n", "share_of_atoms": 0.444, "formation_energy_eV_per_atom": -0.278, "structure_is_from": "the Materials Project"}, {"formula": "Ti10Sb7", "space_group": "P-31m", "share_of_atoms": 0.378, "formation_energy_eV_per_atom": -0.566, "structure_is_by_analogy": true}, {"formula": "Ti5Sb3", "space_group": "Pnma", "share_of_atoms": 0.178, "formation_energy_eV_per_atom": -0.562, "structure_is_from": "the Materials Project"}], "energy_above_that_mixture_meV_per_atom": 15}, "notes_on_the_results": {"notes": ["Another structure of this formula, one built by analogy with a form of TiVP, in space group Pnma, lies 28 meV per atom above the crystal.", "Only some starts reach its moments, and DFT often gives such a metal moments that the real one lacks, so this one's may not be real."]}, "run_times": {"relaxation_and_ground_state": ["The learned potential PET-OMat, first guess at the structure, which DFT may not use (6 atoms): 12 s on 4 vCPUs (AMD EPYC).", "r²SCAN single point, 13 runs: from 5 s (6 atoms, 392 k-points, light settings) to 19 s (12 atoms, 196 k-points, spin-polarised, light settings) on 4 vCPUs (AMD EPYC), summing to 2.2 min.", "r²SCAN single point, 3 runs (12 atoms, spin-polarised, light settings): from 11 s (200 k-points) to 25 s (288 k-points) on 16 vCPUs (AMD EPYC), summing to 48 s.", "r²SCAN relaxation, 2 runs (6 atoms, 400 k-points): 8 s (7 steps) and 13 s (6 steps) on 4 vCPUs (AMD EPYC).", "r²SCAN relaxation (6 atoms, 400 k-points, spin-polarised, 7 steps): 13 s on 16 vCPUs (AMD EPYC).", "r²SCAN single point with band energies (6 atoms, 800 k-points, bands at 327 k-points, spin-polarised): 18 s on 16 vCPUs (AMD EPYC).", "r²SCAN single point with density of states (6 atoms, 243 k-points, 1,944-point k-mesh for the density of states, spin-polarised): 10 s on 16 vCPUs (AMD EPYC).", "r²SCAN+SOC single point with density of states (6 atoms, 243 k-points, 1,944-point k-mesh for the density of states): 19 s on 16 vCPUs (AMD EPYC).", "Together these used 40 vCPU-minutes."]}}